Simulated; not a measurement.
{"formula": "Sc3PtAg2", "space_group": "Cmmm", "property": "electric field gradients and quadrupole couplings", "method": {"name": "r²SCAN", "program": "dft", "known_error": "These runs use's own PAW data, which differ from the ground state's."}, "notes": ["The gradients are for atoms at rest. Vzz is the tensor's principal value of largest size. A coupling is the size of eQVzz/h, for the isotope's tabulated quadrupole moment Q (Stone, IAEA, INDC(NDS)-0833, 2021). A site's number counts its element's sites in the structure's order.", "Spin–orbit coupling is left out, which can move the gradients at and beside Pt. In our tests it moved some heavy elements' by next to nothing, and Bi's in Bi₂Se₃ by over half.", "We haven't compared a gradient at Pt with measurement, so the known error doesn't cover it."], "caution": "Some of these results are doubtful; see the notes after them.", "structure": {"cell": {"a": 4.748, "b": 14.289, "c": 6.761}, "sites": [["Sc", "4k", 0, 0, 0.2439], ["Sc", "8n", 0, 0.3289, 0.2364], ["Pt", "4i", 0, 0.1576, 0], ["Ag", "2b", 0.5, 0, 0], ["Ag", "2c", 0.5, 0, 0.5], ["Ag", "4j", 0, 0.1681, 0.5]], "relaxed_in": "r²SCAN", "starting_structure": "a calculated one from the Alexandria database"}, "values": {"sites": {"Sc1": {"Vzz_1e21_V_per_m2": 1.21, "asymmetry": 0.84, "isotope": "45Sc", "quadrupole_coupling_size_MHz": 6.44, "highest_NQR_line_MHz": 1.28}, "Sc2": {"Vzz_1e21_V_per_m2": -0.61, "asymmetry": 0.93, "isotope": "45Sc", "quadrupole_coupling_size_MHz": 3.26, "highest_NQR_line_MHz": 0.633}, "Pt": {"Vzz_1e21_V_per_m2": 3.76, "asymmetry": 0.0, "Vzz_axis": "along b"}, "Ag1": {"Vzz_1e21_V_per_m2": 1.11, "asymmetry": 0.5}, "Ag2": {"Vzz_1e21_V_per_m2": 1.69, "asymmetry": 0.52}, "Ag3": {"Vzz_1e21_V_per_m2": 1.53, "asymmetry": 0.48}}}, "ground_state": {"method": "r²SCAN", "program": "dft", "energy_above_hull_meV_per_atom": 35, "magnetic_order": "none"}, "notes_on_the_results": {"notes": ["At Pt, a coarser mesh of k-points changes the gradient by 13%.", "By Löwdin's projections in the DFT code, Pt's d orbitals hold 9.03 electrons, and dxy + dx²−y² − (dxz + dyz)/2 − dz² is 0.00, with z along the axis of Vzz. These counts move charge from anions to cations, so they compare only between sites with like neighbours, and to about 0.03 electron. A positive imbalance makes Vzz more positive, but uneven p orbitals, which aren't counted, often outweigh it.", "The gradient at Pt is what is left of large parts that cancel.", "At Sc1, Sc2, Ag1, Ag2 and Ag3, a coarser mesh of k-points may change the gradient by up to a quarter, or by 0.04 × 10²¹ V/m² where it is small.", "Where the asymmetry is near 1, Vzz's sign and axis say little."]}, "run_times": {"this_property": ["r²SCAN single point with electric field gradients (12 atoms, 900 k-points): 63 s on 4 vCPUs (Intel Xeon).", "r²SCAN single point with electric field gradients on a coarser k-mesh as a check (12 atoms, 384 k-points): 46 s on 4 vCPUs (Intel Xeon).", "r²SCAN single point (12 atoms, 384 k-points): 45 s on 4 vCPUs (AMD EPYC).", "Together these used 10 vCPU-minutes."]}}